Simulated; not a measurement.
{"material": "Si₀.₅₉₃₇₅Ge₀.₄₀₆₂₅/Ge on Ge(001)", "family": "junctions of silicon, germanium and tin", "design": {"substrate": "Ge", "face": "001", "first": "Si0.59375Ge0.40625", "second": "Ge"}, "junction": "Si₀.₅₉₃₇₅Ge₀.₄₀₆₂₅/Ge on Ge(001)", "substrate": "Ge", "face": "001", "method": "VASP. Each layer is strained to the substrate's lattice and relaxed in r²SCAN+rVV10. Its band edges are HSE06's, plus the shift that spin–orbit coupling gives the valence edge in r²SCAN. A superlattice of the two, relaxed in r²SCAN, lines them up. An alloy's conduction edge is the centre of its lowest unfolded valley. Its valence edge comes from the centre of its cell's three top levels, split again by the standard three-band formula, with its parents' calculated splitting under this strain and the cell's own strength of spin–orbit coupling.", "check_against_measurements": {"summary": "Against 19 measured junctions on (001), the barrier for holes missed by 0.10 eV on average, which passed narrowly. Most were measured by only one laboratory each, 17 have pure silicon as one side, and only three differ in tin, by up to 10%. The four barriers for electrons all join silicon to alloys with at most 35% germanium, so those in germanium-rich or tin alloys are unchecked, as are junctions of germanium with its tin alloys, the (110) face and the gaps.", "properties": {"barrier for holes": {"bar": "met", "least_change_taken_as_resolved": "0.2 eV"}, "barrier for electrons": {"bar": "missed, with only four measured junctions against the six needed, though those were 0.05 eV off on average", "least_change_taken_as_resolved": "0.2 eV"}}}, "limits": "The atoms are at rest and the interfaces abrupt. Each layer is taken as coherent and uniform, whether or not it could be grown so. This method's gaps are mostly too small, by up to about 0.3 eV in cubic III–V compounds, 0.5 in cubic II–VI ones and 0.9 in ZnO, so it can close a narrow gap that is really open. Against the centre of the top levels in cells of 256 atoms, in r²SCAN without spin–orbit coupling, an alloy's valence edge was mostly within 0.04 eV, but up to 0.12 too low in alloys of very unlike anions, whose highest, partly localised level lay up to 0.18 above it. The small cell also mixes the valleys, so the conduction edge can lie 0.3 eV above the cell's lowest level, and is then uncertain by about 0.1.", "definition": "A barrier is the step in energy that a carrier meets in passing from the first layer into the second, as the mean of the superlattice's two interfaces. For electrons it is the second layer's conduction edge less the first's, and for holes the first layer's valence edge less the second's.", "barriers_eV": {"HSE06": {"electrons": 0.432, "holes": -0.247}, "HSE06 with spin–orbit coupling": {"electrons": 0.432, "holes": -0.33}}, "alignment_as_calculated": "of type II, with electrons in the first layer and holes in the second, whose edges lie 0.28 eV apart", "first_layer": {"material": "Si0.59375Ge0.40625", "cell": "one special quasirandom structure of 32 atoms", "unstrained_a_by_Vegards_law_A": 5.521, "mean_strain_in_plane_percent": 2.34, "strain_along_growth_axis_percent": -1.98, "mean_tensile_stress_in_plane_GPa": 3.9, "mean_bond_lengths_A": {"Ge–Ge": 2.456, "Si–Ge": 2.421, "Si–Si": 2.381}, "band_gap_eV": {"HSE06": 0.627, "HSE06 with spin–orbit coupling": 0.614}, "HSE06_valleys_above_conduction_edge_eV": {"Δ": [0.42, 0.42, 0.0], "X": [0.5, 0.5, 0.16], "L": [0.63, 0.62, 0.63, 0.61], "Γ": [1.63]}, "splitting_of_top_two_valence_bands_from_its_parents_under_this_strain_eV": 0.264, "small_cells_own_highest_level_above_the_valence_edge_eV": -0.006, "structure_before_relaxing": {"cell_A": [[7.99, 0.0, 0.0], [0.0, 7.99, 0.0], [0.0, 0.0, 10.805]], "symbols": ["Ge", "Si", "Si", "Si", "Ge", "Ge", "Si", "Si", "Ge", "Si", "Si", "Si", "Si", "Si", "Si", "Ge", "Ge", "Si", "Ge", "Si", "Si", "Ge", "Ge", "Ge", "Si", "Si", "Si", "Ge", "Si", "Ge", "Ge", "Si"], "positions_A": [[0.0, 0.0, 0.675], [1.998, 0.0, 2.026], [1.998, 1.998, 3.377], [0.0, 1.998, 4.727], [0.0, 0.0, 6.078], [1.998, 0.0, 7.428], [1.998, 1.998, 8.779], [0.0, 1.998, 10.13], [0.0, 3.995, 0.675], [1.998, 3.995, 2.026], [1.998, 5.993, 3.377], [0.0, 5.993, 4.727], [0.0, 3.995, 6.078], [1.998, 3.995, 7.428], [1.998, 5.993, 8.779], [0.0, 5.993, 10.13], [3.995, 0.0, 0.675], [5.993, 0.0, 2.026], [5.993, 1.998, 3.377], [3.995, 1.998, 4.727], [3.995, 0.0, 6.078], [5.993, 0.0, 7.428], [5.993, 1.998, 8.779], [3.995, 1.998, 10.13], [3.995, 3.995, 0.675], [5.993, 3.995, 2.026], [5.993, 5.993, 3.377], [3.995, 5.993, 4.727], [3.995, 3.995, 6.078], [5.993, 3.995, 7.428], [5.993, 5.993, 8.779], [3.995, 5.993, 10.13]]}, "structure_after_relaxing": {"cell_A": [[7.99, 0.0, 0.0], [0.0, 7.99, 0.0], [0.0, 0.0, 10.824]], "symbols": ["Ge", "Si", "Si", "Si", "Ge", "Ge", "Si", "Si", "Ge", "Si", "Si", "Si", "Si", "Si", "Si", "Ge", "Ge", "Si", "Ge", "Si", "Si", "Ge", "Ge", "Ge", "Si", "Si", "Si", "Ge", "Si", "Ge", "Ge", "Si"], "positions_A": [[0.015, 0.026, 0.702], [1.993, 0.003, 2.087], [2.008, 2.005, 3.388], [0.033, 2.03, 4.718], [0.014, -0.007, 6.034], [2.025, 0.001, 7.461], [1.977, 2.03, 8.791], [0.03, 2.003, 10.143], [0.012, 3.969, 0.708], [2.023, 3.994, 2.061], [1.976, 5.986, 3.367], [0.009, 5.959, 4.696], [0.038, 4.001, 6.055], [1.995, 3.994, 7.431], [2.03, 5.959, 8.784], [0.034, 5.988, 10.135], [3.979, -0.032, 0.71], [5.997, -0.021, 2.054], [5.981, 2.009, 3.394], [3.961, 2.001, 4.747], [3.982, 0.026, 6.059], [5.966, 0.005, 7.408], [6.015, 2.007, 8.811], [3.964, 2.032, 10.172], [3.983, 4.025, 0.715], [5.968, 4.018, 2.029], [6.014, 5.982, 3.371], [3.987, 5.99, 4.725], [3.958, 3.969, 6.077], [5.996, 3.99, 7.378], [5.958, 5.982, 8.802], [3.961, 5.958, 10.164]]}}, "second_layer": {"material": "Ge", "cell": "four atoms", "unstrained_a_by_Vegards_law_A": 5.65, "mean_strain_in_plane_percent": 0.0, "strain_along_growth_axis_percent": 0.0, "mean_tensile_stress_in_plane_GPa": -0.0, "mean_bond_lengths_A": {"Ge–Ge": 2.447}, "band_gap_eV": {"HSE06": 0.812, "HSE06 with spin–orbit coupling": 0.716}, "HSE06_valleys_above_conduction_edge_eV": {"L": [-0.0, -0.0, 0.0, 0.0], "Γ": [0.09], "Δ": [0.24, 0.24, 0.24], "X": [0.44, 0.44, 0.44]}, "r2SCAN_splitting_of_top_two_valence_bands_eV": 0.0, "structure_before_relaxing": {"cell_A": [[3.995, 0.0, 0.0], [0.0, 3.995, 0.0], [0.0, 0.0, 5.65]], "symbols": ["Ge", "Ge", "Ge", "Ge"], "positions_A": [[0.0, 0.0, 0.706], [1.998, 0.0, 2.119], [1.998, 1.998, 3.531], [0.0, 1.998, 4.944]]}, "structure_after_relaxing": {"cell_A": [[3.995, 0.0, 0.0], [0.0, 3.995, 0.0], [0.0, 0.0, 5.65]], "symbols": ["Ge", "Ge", "Ge", "Ge"], "positions_A": [[0.0, 0.0, 0.706], [1.998, 0.0, 2.119], [1.998, 1.998, 3.531], [0.0, 1.998, 4.944]]}}, "superlattice_before_relaxing": {"cell_A": [[7.99, 0.0, 0.0], [0.0, 7.99, 0.0], [0.0, 0.0, 33.185]], "symbols": ["Ge", "Si", "Si", "Si", "Ge", "Ge", "Si", "Si", "Ge", "Si", "Si", "Si", "Si", "Si", "Si", "Ge", "Ge", "Si", "Ge", "Si", "Si", "Ge", "Ge", "Ge", "Si", "Si", "Si", "Ge", "Si", "Ge", "Ge", "Si", "Ge", "Si", "Si", "Si", "Ge", "Si", "Si", "Si", "Ge", "Si", "Ge", "Si", "Si", "Si", "Si", "Ge", "Ge", "Ge", "Ge", "Ge", "Ge", "Ge", "Ge", "Ge", "Ge", "Ge", "Ge", "Ge", "Ge", "Ge", "Ge", "Ge", "Ge", "Ge", "Ge", "Ge", "Ge", "Ge", "Ge", "Ge", "Ge", "Ge", "Ge", "Ge", "Ge", "Ge", "Ge", "Ge", "Ge", "Ge", "Ge", "Ge", "Ge", "Ge", "Ge", "Ge", "Ge", "Ge", "Ge", "Ge", "Ge", "Ge", "Ge", "Ge"], "positions_A": [[0.015, 0.026, 0.702], [1.993, 0.003, 2.087], [2.008, 2.005, 3.388], [0.033, 2.03, 4.718], [0.014, 7.983, 6.034], [2.025, 0.001, 7.461], [1.977, 2.03, 8.791], [0.03, 2.003, 10.143], [0.012, 3.969, 0.708], [2.023, 3.994, 2.061], [1.976, 5.986, 3.367], [0.009, 5.959, 4.696], [0.038, 4.001, 6.055], [1.995, 3.994, 7.431], [2.03, 5.959, 8.784], [0.034, 5.988, 10.135], [3.979, 7.959, 0.71], [5.997, 7.969, 2.054], [5.981, 2.009, 3.394], [3.961, 2.001, 4.747], [3.982, 0.026, 6.059], [5.966, 0.005, 7.408], [6.015, 2.007, 8.811], [3.964, 2.032, 10.172], [3.983, 4.025, 0.715], [5.968, 4.018, 2.029], [6.014, 5.982, 3.371], [3.987, 5.99, 4.725], [3.958, 3.969, 6.077], [5.996, 3.99, 7.378], [5.958, 5.982, 8.802], [3.961, 5.958, 10.164], [0.015, 0.026, 11.526], [1.993, 0.003, 12.91], [2.008, 2.005, 14.212], [0.033, 2.03, 15.541], [0.012, 3.969, 11.532], [2.023, 3.994, 12.885], [1.976, 5.986, 14.191], [0.009, 5.959, 15.52], [3.979, 7.959, 11.534], [5.997, 7.969, 12.877], [5.981, 2.009, 14.217], [3.961, 2.001, 15.57], [3.983, 4.025, 11.538], [5.968, 4.018, 12.852], [6.014, 5.982, 14.195], [3.987, 5.99, 15.548], [7.99, 7.99, 16.942], [1.998, 7.99, 18.354], [1.998, 1.998, 19.767], [7.99, 1.998, 21.179], [7.99, 7.99, 22.592], [1.998, 7.99, 24.004], [1.998, 1.998, 25.417], [7.99, 1.998, 26.829], [7.99, 7.99, 28.242], [1.998, 7.99, 29.654], [1.998, 1.998, 31.067], [7.99, 1.998, 32.479], [7.99, 3.995, 16.942], [1.998, 3.995, 18.354], [1.998, 5.993, 19.767], [7.99, 5.993, 21.179], [7.99, 3.995, 22.592], [1.998, 3.995, 24.004], [1.998, 5.993, 25.417], [7.99, 5.993, 26.829], [7.99, 3.995, 28.242], [1.998, 3.995, 29.654], [1.998, 5.993, 31.067], [7.99, 5.993, 32.479], [3.995, 7.99, 16.942], [5.993, 7.99, 18.354], [5.993, 1.998, 19.767], [3.995, 1.998, 21.179], [3.995, 7.99, 22.592], [5.993, 7.99, 24.004], [5.993, 1.998, 25.417], [3.995, 1.998, 26.829], [3.995, 7.99, 28.242], [5.993, 7.99, 29.654], [5.993, 1.998, 31.067], [3.995, 1.998, 32.479], [3.995, 3.995, 16.942], [5.993, 3.995, 18.354], [5.993, 5.993, 19.767], [3.995, 5.993, 21.179], [3.995, 3.995, 22.592], [5.993, 3.995, 24.004], [5.993, 5.993, 25.417], [3.995, 5.993, 26.829], [3.995, 3.995, 28.242], [5.993, 3.995, 29.654], [5.993, 5.993, 31.067], [3.995, 5.993, 32.479]]}, "superlattice_after_relaxing": {"cell_A": [[7.99, 0.0, 0.0], [0.0, 7.99, 0.0], [0.0, 0.0, 33.185]], "symbols": ["Ge", "Si", "Si", "Si", "Ge", "Ge", "Si", "Si", "Ge", "Si", "Si", "Si", "Si", "Si", "Si", "Ge", "Ge", "Si", "Ge", "Si", "Si", "Ge", "Ge", "Ge", "Si", "Si", "Si", "Ge", "Si", "Ge", "Ge", "Si", "Ge", "Si", "Si", "Si", "Ge", "Si", "Si", "Si", "Ge", "Si", "Ge", "Si", "Si", "Si", "Si", "Ge", "Ge", "Ge", "Ge", "Ge", "Ge", "Ge", "Ge", "Ge", "Ge", "Ge", "Ge", "Ge", "Ge", "Ge", "Ge", "Ge", "Ge", "Ge", "Ge", "Ge", "Ge", "Ge", "Ge", "Ge", "Ge", "Ge", "Ge", "Ge", "Ge", "Ge", "Ge", "Ge", "Ge", "Ge", "Ge", "Ge", "Ge", "Ge", "Ge", "Ge", "Ge", "Ge", "Ge", "Ge", "Ge", "Ge", "Ge", "Ge"], "positions_A": [[-0.0, 0.001, 0.717], [1.993, 0.003, 2.081], [2.003, 2.006, 3.385], [0.037, 2.031, 4.725], [0.017, 7.981, 6.034], [2.027, 0.0, 7.463], [1.978, 2.032, 8.793], [0.034, 2.004, 10.145], [0.002, 3.994, 0.71], [2.025, 3.992, 2.05], [1.982, 5.984, 3.362], [0.013, 5.956, 4.693], [0.041, 4.003, 6.057], [1.996, 3.994, 7.433], [2.032, 5.957, 8.785], [0.036, 5.987, 10.137], [3.995, 7.984, 0.728], [5.997, 7.968, 2.08], [5.986, 2.012, 3.406], [3.957, 2.002, 4.745], [3.98, 0.028, 6.06], [5.966, 0.005, 7.408], [6.017, 2.008, 8.813], [3.964, 2.034, 10.177], [3.993, 3.999, 0.711], [5.966, 4.017, 2.038], [6.009, 5.978, 3.383], [3.983, 5.988, 4.732], [3.956, 3.967, 6.08], [5.997, 3.99, 7.379], [5.957, 5.982, 8.805], [3.959, 5.955, 10.169], [0.02, 0.027, 11.525], [1.994, 0.003, 12.917], [2.006, 2.001, 14.228], [0.021, 2.002, 15.544], [0.014, 3.968, 11.536], [2.018, 3.994, 12.901], [1.969, 5.991, 14.205], [-0.003, 5.989, 15.531], [3.976, 7.958, 11.534], [5.997, 7.969, 12.863], [5.982, 1.999, 14.209], [3.972, 1.996, 15.565], [3.982, 4.025, 11.552], [5.973, 4.018, 12.858], [6.022, 5.993, 14.185], [3.999, 5.995, 15.53], [7.992, 7.989, 16.896], [1.988, 7.989, 18.338], [1.99, 1.998, 19.752], [7.99, 1.998, 21.175], [7.989, 7.989, 22.585], [1.998, 7.99, 23.998], [1.997, 1.997, 25.414], [7.99, 1.995, 26.833], [7.99, 7.991, 28.257], [2.005, 7.992, 29.667], [2.006, 2.0, 31.084], [7.987, 1.997, 32.48], [7.991, 3.997, 16.904], [1.991, 3.998, 18.339], [1.994, 5.994, 19.754], [7.987, 5.993, 21.168], [7.989, 3.997, 22.586], [1.997, 3.996, 23.999], [1.997, 5.994, 25.416], [7.99, 5.995, 26.835], [7.99, 3.994, 28.247], [1.999, 3.993, 29.66], [2.002, 5.99, 31.075], [7.994, 5.993, 32.482], [3.992, 8.012, 16.934], [6.001, 7.996, 18.332], [6.0, 1.998, 19.754], [3.994, 1.997, 21.162], [3.995, 7.991, 22.58], [5.992, 7.99, 23.999], [5.993, 1.997, 25.415], [3.995, 1.997, 26.829], [3.995, 7.991, 28.245], [5.985, 7.99, 29.669], [5.984, 2.001, 31.08], [3.998, 2.022, 32.517], [3.993, 3.975, 16.931], [5.998, 3.991, 18.334], [5.995, 5.994, 19.744], [3.997, 5.994, 21.163], [3.995, 3.995, 22.581], [5.992, 3.996, 24.0], [5.992, 5.994, 25.417], [3.995, 5.993, 26.83], [3.995, 3.995, 28.244], [5.991, 3.995, 29.661], [5.987, 5.989, 31.082], [3.991, 5.967, 32.505]]}, "run_times": ["r²SCAN+rVV10 relaxation of a strained layer in VASP, 2 runs (4 to 32 atoms): 76 to 932 s each on 16 vCPUs (AMD EPYC, Intel Xeon).", "r²SCAN and HSE06 levels of a strained layer in VASP, 2 runs (4 to 32 atoms): 237 to 1,093 s each on 16 vCPUs (Intel Xeon).", "r²SCAN levels of a strained layer, without and with spin–orbit coupling, in VASP, 2 runs (4 to 32 atoms): 44 to 537 s each on 16 vCPUs (AMD EPYC).", "r²SCAN relaxation of the superlattice in VASP (96 atoms): 694 s on 60 vCPUs (Intel Xeon)."]}